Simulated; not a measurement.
{"formula": "CaBeAsH", "space_group": "R-3m", "property": "Bader charges", "method": {"name": "r²SCAN, with Bader's analysis of the density", "program": "our DFT code", "known_error": "In our tests on over 100 crystals, our DFT code's and VASP's mean charges of an element differed by 0.01 e in the median, and by about 0.3 e at most, in perchlorates, where our DFT code's match a calculation with all the electrons."}, "notes": ["A Bader charge is not an oxidation state: in a salt it's usually smaller, and in an alloy it also counts how the atoms share the space.", "Our own script averages the atoms' charges, and gives any maximum of the density on a bond between two like atoms of a non-metal or metalloid to those atoms."], "structure": {"cell": {"a": 3.881, "c": 28.887}, "sites": [["Ca", "3a", 0, 0, 0], ["Ca", "3b", 0, 0, 0.5], ["Be", "6c", 0, 0, 0.2446], ["As", "6c", 0, 0, 0.4003], ["H", "6c", 0, 0, 0.1924]], "relaxed_in": "r²SCAN", "starting_structure": "a calculated one from the Alexandria database"}, "values": {"mean_charges_e": {"Ca": 1.46, "Be": 1.57, "As": -2.18, "H": -0.85}, "mean_basin_volumes_Å3": {"Ca": 13.3, "Be": 2.8, "As": 35.6, "H": 11.1}}, "ground_state": {"method": "r²SCAN", "program": "our DFT code", "energy_above_hull_meV_per_atom": 46, "magnetic_order": "none"}, "notes_on_the_results": {"notes": ["The remaining notes are on the crystal's structure and ground state.", "The crystal lies 46 meV per atom above another structure of this formula, one from our own calculations in space group P3m1.", "At its size, the gap in r²SCAN is typically 20 to 40% too narrow, by our tests, and can be under half the real one."]}, "run_times": {"this_property": ["Our DFT code, r²SCAN single point with Bader charges (8 atoms, 432 k-points): 12 s on 4 vCPUs (Intel Xeon)."]}}